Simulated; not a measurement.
{"formula": "Sm3Ru2Ge2", "space_group": "Pbcm", "property": "relaxed structure and formation energy", "method": {"name": "r²SCAN", "program": "our DFT code", "known_error": "On compounds of trivalent lanthanides with 4f in the core in our tests, it missed measured volumes by 1.5% and five formation enthalpies by 0.1 eV per atom on average. Its competing phases and elements may have used any of our builds. Put on one zero, their energies agreed within 0.13 meV per atom in nine of ten, but about one magnetic run in fifty ended in another state."}, "notes": ["A learned potential took the relaxation's first steps, and DFT finished it. No distortion of lower symmetry was looked for, except any that an order of spins or orbitals brings, so the crystal may be unstable against one.", "The hull is built from a list of measured and predicted phases of these elements, in the same method. Most of those were relaxed by a learned potential and then loosely by DFT, which in a few left the potential's cell as it was.", "The states at the Fermi level are averaged over about 0.1 eV.", "A label such as Sm1 counts that element's sites, in the structure's order.", "Our list of phases has no other structure of this formula, so none was compared.", "Sm is calculated as trivalent, with its 4f electrons held in the core, so their moment and levels are left out. Its PAW file is pslibrary's, regenerated with an added f projector that was set by agreement with VASP."], "values": {"formation_energy_eV_per_atom": -0.716, "energy_above_hull_meV_per_atom": 7, "band_gap_eV": 0.0, "states_at_fermi_level_per_eV_per_atom": 0.34, "unenhanced_sommerfeld_coefficient_mJ_per_K2_per_mol_of_atoms": 0.81, "density_g_per_cm3": 8.82, "volume_Å3_per_atom": 21.48, "magnetic_order_without_4f_moments": "none", "dimensions_of_bonding": 3, "is_polar": false, "nearest_neighbours_Å": {"Ru–Ge": 2.53, "Sm–Ru": 2.86}, "neighbours": {"Sm1": "4 Ru (2 at 3.01 and 2 at 3.25 Å), 5 Ge at 3.03 to 3.41 Å and 6 Sm (2 at 3.55, 2 at 3.72 and 2 at 3.75 Å)", "Sm2": "4 Ru at 2.86 to 3.14 Å, 5 Ge at 3.07 to 3.50 Å and 5 Sm at 3.53 to 3.75 Å", "Ru": "3 Ge (1 at 2.53, 1 at 2.58 and 1 at 2.59 Å), 6 Sm at 2.86 to 3.25 Å and 1 Ru at 3.00 Å", "Ge1": "4 Ru (2 at 2.53 and 2 at 2.59 Å) and 8 Sm at 3.19 to 3.50 Å [distorted icosahedron]", "Ge2": "2 Ru at 2.58 Å (115° apart) and 7 Sm at 3.03 to 3.09 Å"}, "lowest_mixture_of_other_formulas": [{"formula": "SmRuGe", "space_group": "I4/mmm", "share_of_atoms": 0.612, "formation_energy_eV_per_atom": -0.78, "structure_is_from": "Alexandria"}, {"formula": "Sm5RuGe2", "space_group": "Pnma", "share_of_atoms": 0.327, "formation_energy_eV_per_atom": -0.707, "structure_is_by_analogy": true}, {"formula": "SmRu2", "space_group": "P6_3/mmc", "share_of_atoms": 0.061, "formation_energy_eV_per_atom": -0.233, "structure_is_from": "the Materials Project"}], "energy_above_that_mixture_meV_per_atom": 7}, "measured": ["Measured at an unlisted temperature: a = 5.620 Å, b = 7.808 Å and c = 13.567 Å (Journal of Alloys and Compounds 365, 168, 2004; COD 1532938). The relaxed volume is 1.0% larger. In the measured cell, the relaxed fractional coordinates put every atom within 0.08 Å of its measured place.", "Measured: volume 21.26 Å³/atom (diffraction)."], "structure": {"cell": {"a": 5.63, "b": 7.841, "c": 13.621}, "sites": [["Sm", "4d", 0.1278, 0.2342, 0.25], ["Sm", "8e", 0.3488, 0.5964, 0.0988], ["Ru", "8e", 0.1473, 0.5307, 0.5902], ["Ge", "4c", 0.1178, 0.25, 0], ["Ge", "4d", 0.366, 0.8864, 0.25]], "relaxed_in": "r²SCAN", "before_relaxation": {"source": "a measured one from the Crystallography Open Database", "space_group": "Pbcm", "cell": {"a": 5.62, "b": 7.808, "c": 13.567}, "sites": [["Sm", "4d", 0.124, 0.244, 0.25], ["Sm", "8e", 0.346, 0.6, 0.102], ["Ru", "8e", 0.15, 0.53, 0.59], ["Ge", "4c", 0.118, 0.25, 0], ["Ge", "4d", 0.359, 0.878, 0.25]]}}, "notes_on_the_results": {"notes": ["The formation energy is relative to rhombohedral Sm (with weak antiferromagnetic 5d moments in r²SCAN; another order or stacking of that metal may lie slightly lower), hcp Ru and diamond Ge.", "The SmRuGe in the mixture lies 58 meV per atom below a measured form, which is in space group Pnma (COD 1532936).", "The relaxed crystal is itself among the listed phases, one from the Materials Project, and the Materials Project or the COD lists a sample in its space group.", "Formation energies here have false steps from one lanthanide to the next. The energy above the hull mostly cancels these steps. These calculations overstate the lanthanides' contraction.", "No lower state came from starting with parallel spins.", "In r²SCAN the crystal came out without moments, but a metal with much Sm can have a lower state with weak 5d moments, as the element has. Its formation energy, and any height above the hull, would then be slightly too high."]}, "run_times": {"relaxation_and_ground_state": ["The learned potential PET-OMat, first guess at the structure, which DFT may not use (28 atoms): 9 s on 4 vCPUs (AMD EPYC).", "Our DFT code, r²SCAN single point (28 atoms, 16 k-points, spin-polarised): 61 s on 4 vCPUs (AMD EPYC).", "Our DFT code, r²SCAN single point, 4 runs (28 atoms): from 14 s (60 k-points, light settings) to 31 s (150 k-points) on 16 vCPUs (AMD EPYC), summing to 94 s.", "Our DFT code, r²SCAN relaxation (28 atoms, 105 k-points, 6 steps): 45 s on 16 vCPUs (AMD EPYC).", "Our DFT code, r²SCAN single point with band energies (28 atoms, 105 k-points, bands at 88 k-points): 53 s on 16 vCPUs (AMD EPYC).", "Together these used 56 vCPU-minutes."]}}